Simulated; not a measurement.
{"material": "amorphous SiO₂/largely crystalline HfO₂ with an oxide layer of In", "family": "dipole layers between amorphous silica and largely crystalline hafnia", "design": {"dopant": "In", "codopant": null, "share": 50}, "added_cations_1e14_per_cm2": {"In": 7.26}, "method": "Learned potentials made this structure. NEP89 quenched the two films, and PET-MAD relaxed them, and then, with every mass set to 25 u, melted the middle of the stack at 5000 K, held it at 3200 K for 4.5 ps, cooled it to 1400 K in 9 ps and then to 100 K, and relaxed it. r²SCAN at 500 eV (PAW, Γ point, dipole correction) then relaxed it for up to 12 steps, towards 0.12 eV/Å. Atoms tagged 0 stayed where the potentials put them, and those tagged 2 moved as one body. The undoped stacks' and crystalline oxides' values were calculated beforehand in the DFT code, with the same PAW files. A threshold shift is the vacuum step of a blank, which is the same stack with a layer of HfO₂, less this stack's.", "check_against_measurements": "This method missed its check: for six elements, differences between mean shifts were 0.32 V off, where 0.25 was allowed and predicting no change gives 0.44. That supports a large change's direction, and not its size. The other quantities are unchecked. No measured shift was compared for In.", "limits": "There is no silicon channel, gate metal or fixed charge, and the layer was put at the interface by hand. The potentials have no explicit long-range electrostatics. PET-MAD's energies favour large dipoles more than r²SCAN's do, so it probably exaggerates differences between layers. The slab's free faces can set its gap. The melt's height is fixed by an assumed volume for each oxide, which the added thickness mostly repeats.", "note": "This is one small glass. Its step scatters from glass to glass by 0.6 to 1.2 V, depending on the layer, so only the mean of many is a prediction. A state's shares are as the DFT code divides it among the atoms, and another division would give other shares.", "zero_of_the_shifts": "The blank only adds HfO₂ to HfO₂, which should shift nothing, yet its vacuum step lies 0.26 ± 0.05 V from that of the stack with no layer, for an unknown cause. So the zero of these shifts is unsure by about that much, and those from the blank were mostly more negative than the measured ones. This layer's mean shift is negative from the blank and positive from the stack with no layer, so the calculation doesn't show which way it moves a threshold.", "threshold_shift_of_all_cells_V": {"mean": -0.026, "standard_error": 0.066, "cells": 124, "mean_from_the_stack_with_no_layer": 0.25}, "r2SCAN": {"vacuum_step_hafnia_less_silica_eV": -1.671, "slab_gap_eV": 3.271, "highest_filled_state_shares": {"O": 0.94, "Si": 0.01, "Hf": 0.03, "In": 0.02}, "lowest_empty_state_shares": {"O": 0.55, "Si": 0.03, "Hf": 0.07, "In": 0.35}, "threshold_shift_V": -0.184, "largest_force_left_eV_per_angstrom": 0.116, "dopants": {"In": {"effective_coordination_number": 4.19, "oxygen_bond_angstrom": 2.098, "share_of_its_oxygens_on_Si": 0.5, "share_of_its_oxygens_on_Hf": 0.5}}, "Si_O_Si_bridges": 41, "oxygens_on_one_Si": 14, "O_O_bonds": 0}, "structure_from_the_learned_potentials": {"cell_angstrom": [10.5, 10.5, 29.0], "elements": "O O O O O O O O O O Si O O Si O Si O Si Si Si O O Si O Si Si O O O O O O O O O Si Si Si Si O O O O Si Si Si Si O O O O O O Si O Si Si Si O Si Si O O O Si O O O O O O O Hf O O Hf O O O Hf Hf O Hf O Hf Hf Hf Hf O Hf O O Hf O O O Hf Hf Hf O O O O O O O O O O O O Hf Hf O Hf Hf O O O Hf O O Hf O O O O O Hf O O O O O O Hf O O Hf O O O O Hf In O In O In O In In O O O O O In O In O O O In", "tags": "00000010100110011001011100111000000101111111001101010010101110101011111111121122221111221121212211222221111222121122121111112121212212212211222211111111111111111111", "positions_angstrom": [[5.554, 1.892, 6.336], [6.562, 4.452, 5.827], [10.26, 9.547, 7.773], [0.335, 1.472, 8.892], [4.855, 10.169, 7.7], [3.696, 0.195, 5.359], [9.352, 4.485, 11.914], [0.95, 10.071, 5.446], [4.016, 2.1, 12.153], [6.982, 8.707, 7.801], [5.445, 3.518, 6.63], [10.303, 8.091, 18.297], [5.918, 2.917, 15.108], [2.313, 3.588, 6.263], [0.058, 5.784, 8.039], [3.337, 7.159, 9.496], [6.867, 5.712, 13.064], [0.138, 5.9, 6.424], [1.889, 1.726, 8.495], [6.127, 9.468, 11.658], [4.656, 7.613, 8.605], [1.901, 7.754, 8.849], [10.276, 5.334, 15.961], [8.082, 3.782, 9.648], [2.177, 0.62, 5.82], [10.296, 10.442, 9.102], [6.871, 3.523, 11.99], [0.773, 4.121, 15.492], [9.005, 2.022, 11.359], [8.821, 9.131, 5.742], [3.919, 3.954, 6.172], [5.776, 3.847, 8.22], [0.394, 7.495, 6.074], [2.238, 0.575, 7.428], [6.264, 9.827, 5.56], [7.074, 8.62, 15.903], [7.304, 8.705, 6.188], [2.578, 1.861, 11.494], [1.113, 6.328, 9.162], [0.962, 5.487, 12.886], [8.835, 10.464, 9.822], [6.245, 5.452, 10.339], [3.576, 7.444, 11.058], [5.963, 4.936, 11.876], [7.601, 5.665, 6.27], [6.919, 4.729, 9.024], [8.699, 0.448, 11.36], [7.547, 7.714, 14.618], [7.612, 5.646, 7.892], [2.61, 5.614, 9.413], [9.173, 5.46, 5.823], [0.718, 9.725, 10.246], [2.057, 3.175, 7.811], [10.387, 9.056, 6.23], [0.2, 6.367, 10.506], [5.102, 0.3, 6.216], [7.645, 7.176, 13.126], [5.566, 8.991, 8.566], [9.854, 10.312, 12.379], [0.88, 9.806, 11.853], [8.321, 3.44, 11.199], [7.103, 7.134, 5.733], [6.856, 8.062, 12.039], [1.957, 2.213, 5.397], [10.201, 5.914, 11.969], [1.336, 4.87, 5.913], [5.82, 9.473, 10.07], [9.17, 6.991, 12.589], [4.473, 4.873, 12.363], [1.469, 2.959, 11.86], [2.741, 1.67, 9.869], [7.257, 0.132, 11.95], [1.559, 2.307, 16.339], [5.164, 1.406, 17.329], [8.203, 2.221, 19.987], [1.362, 7.265, 22.108], [3.958, 9.972, 18.991], [10.071, 5.312, 17.567], [8.362, 5.899, 23.584], [10.112, 4.6, 23.213], [4.864, 2.016, 22.111], [4.864, 5.896, 23.58], [10.128, 6.261, 19.343], [8.918, 2.443, 14.056], [10.115, 3.134, 19.318], [6.846, 4.113, 19.902], [6.61, 9.849, 23.21], [6.615, 4.603, 23.211], [3.746, 0.138, 14.97], [6.898, 8.342, 19.122], [6.61, 8.376, 21.818], [0.963, 4.596, 19.67], [1.361, 2.014, 22.112], [1.427, 7.146, 20.078], [1.361, 8.705, 23.633], [8.36, 0.647, 23.588], [4.333, 10.162, 16.894], [0.822, 8.352, 16.647], [10.11, 9.85, 23.211], [3.113, 3.126, 21.827], [10.112, 3.126, 21.825], [8.359, 8.706, 23.63], [4.865, 3.456, 23.638], [2.859, 8.537, 17.081], [1.609, 9.828, 19.578], [4.922, 1.782, 20.02], [3.146, 3.26, 18.316], [4.858, 0.647, 23.583], [10.112, 8.376, 21.821], [3.112, 8.377, 21.821], [0.02, 9.737, 15.715], [8.361, 7.264, 22.106], [3.023, 4.904, 19.532], [8.712, 4.723, 19.642], [4.861, 7.264, 22.106], [3.113, 4.6, 23.213], [1.184, 1.97, 20.048], [1.363, 5.895, 23.581], [10.45, 2.358, 17.593], [6.535, 1.125, 18.977], [3.353, 2.986, 15.596], [8.915, 5.215, 15.101], [3.032, 8.229, 19.289], [8.079, 10.012, 19.525], [8.363, 3.457, 23.638], [8.434, 7.305, 20.02], [10.109, 5.847, 21.626], [5.396, 8.585, 15.94], [8.362, 2.014, 22.113], [4.992, 4.727, 19.779], [1.361, 3.454, 23.641], [3.104, 0.598, 21.626], [3.12, 6.357, 18.235], [3.112, 5.849, 21.627], [10.108, 0.598, 21.628], [2.911, 1.141, 19.32], [4.861, 8.704, 23.634], [6.609, 0.598, 21.627], [4.848, 3.424, 16.944], [7.473, 7.822, 17.286], [1.359, 0.646, 23.585], [6.614, 5.848, 21.623], [6.615, 3.127, 21.824], [3.11, 9.852, 23.211], [4.416, 1.912, 14.087], [0.84, 1.542, 14.701], [0.349, 3.269, 13.526], [5.246, 5.287, 16.527], [10.089, 9.717, 19.792], [7.614, 10.121, 15.608], [4.085, 6.862, 16.192], [2.894, 6.188, 12.562], [6.145, 9.872, 18.072], [2.046, 0.415, 12.151], [0.521, 6.745, 15.63], [4.98, 7.696, 19.901], [1.429, 8.553, 12.68], [7.526, 3.922, 14.494], [6.621, 3.132, 18.199], [3.246, 9.23, 13.511], [4.913, 9.83, 12.583], [2.489, 0.81, 17.366], [3.368, 7.264, 14.287], [9.314, 0.543, 14.79]]}, "structure_after_r2SCAN": {"cell_angstrom": [10.5, 10.5, 29.0], "elements": "O O O O O O O O O O Si O O Si O Si O Si Si Si O O Si O Si Si O O O O O O O O O Si Si Si Si O O O O Si Si Si Si O O O O O O Si O Si Si Si O Si Si O O O Si O O O O O O O Hf O O Hf O O O Hf Hf O Hf O Hf Hf Hf Hf O Hf O O Hf O O O Hf Hf Hf O O O O O O O O O O O O Hf Hf O Hf Hf O O O Hf O O Hf O O O O O Hf O O O O O O Hf O O Hf O O O O Hf In O In O In O In In O O O O O In O In O O O In", "tags": "00000010100110011001011100111000000101111111001101010010101110101011111111121122221111221121212211222221111222121122121111112121212212212211222211111111111111111111", "positions_angstrom": [[5.554, 1.892, 6.336], [6.562, 4.452, 5.827], [10.26, 9.547, 7.773], [0.335, 1.472, 8.892], [4.855, 10.169, 7.7], [3.696, 0.195, 5.359], [9.38, 4.572, 11.829], [0.95, 10.071, 5.446], [4.062, 2.21, 12.048], [6.982, 8.707, 7.801], [5.445, 3.518, 6.63], [10.667, 8.233, 18.025], [6.164, 2.876, 15.075], [2.313, 3.588, 6.263], [0.058, 5.784, 8.039], [3.331, 7.188, 9.468], [6.975, 5.812, 13.012], [0.138, 5.9, 6.424], [1.889, 1.726, 8.495], [6.181, 9.534, 11.602], [4.656, 7.613, 8.605], [1.92, 7.778, 8.776], [10.524, 5.451, 15.77], [8.073, 3.772, 9.636], [2.177, 0.62, 5.82], [10.296, 10.442, 9.102], [6.881, 3.592, 11.986], [1.004, 4.238, 15.302], [9.023, 2.088, 11.388], [8.821, 9.131, 5.742], [3.919, 3.954, 6.172], [5.776, 3.847, 8.22], [0.394, 7.495, 6.074], [2.238, 0.575, 7.428], [6.264, 9.827, 5.56], [7.32, 8.766, 15.748], [7.304, 8.705, 6.188], [2.624, 1.92, 11.417], [1.141, 6.357, 9.11], [1.01, 5.556, 12.784], [8.847, 10.502, 9.831], [6.259, 5.489, 10.325], [3.568, 7.523, 11.018], [6.012, 5.019, 11.884], [7.601, 5.665, 6.27], [6.919, 4.729, 9.024], [8.739, 0.513, 11.359], [7.75, 7.869, 14.464], [7.612, 5.646, 7.892], [2.624, 5.644, 9.397], [9.173, 5.46, 5.823], [0.731, 9.719, 10.23], [2.057, 3.175, 7.811], [10.387, 9.056, 6.23], [0.234, 6.465, 10.437], [5.102, 0.3, 6.216], [7.741, 7.273, 13.0], [5.566, 8.991, 8.566], [9.924, 10.406, 12.362], [0.926, 9.861, 11.824], [8.323, 3.496, 11.198], [7.103, 7.134, 5.733], [6.896, 8.113, 11.93], [1.957, 2.213, 5.397], [10.245, 5.987, 11.877], [1.336, 4.87, 5.913], [5.848, 9.548, 10.03], [9.248, 7.108, 12.447], [4.539, 5.008, 12.441], [1.484, 3.0, 11.701], [2.797, 1.647, 9.816], [7.308, 0.178, 11.95], [1.816, 2.423, 16.081], [5.319, 1.61, 17.261], [8.544, 2.392, 19.705], [1.696, 7.459, 21.815], [4.287, 10.19, 18.822], [10.341, 5.356, 17.385], [8.696, 6.093, 23.291], [10.446, 4.794, 22.92], [5.199, 2.21, 21.818], [5.199, 6.09, 23.287], [10.44, 6.437, 19.087], [9.035, 2.648, 14.088], [10.423, 3.326, 19.001], [7.161, 4.244, 19.564], [6.944, 10.043, 22.917], [6.949, 4.797, 22.918], [3.919, 0.369, 14.83], [7.184, 8.517, 18.896], [6.945, 8.57, 21.525], [1.288, 4.782, 19.399], [1.696, 2.208, 21.819], [1.808, 7.258, 19.778], [1.695, 8.899, 23.34], [8.694, 0.841, 23.294], [4.59, 10.351, 16.682], [1.162, 8.487, 16.357], [10.444, 10.044, 22.918], [3.447, 3.32, 21.533], [10.447, 3.32, 21.532], [8.693, 8.9, 23.337], [5.2, 3.65, 23.344], [3.152, 8.77, 16.913], [1.917, 9.994, 19.38], [5.328, 2.095, 19.766], [3.377, 3.444, 18.161], [5.193, 0.841, 23.29], [10.446, 8.57, 21.528], [3.446, 8.571, 21.528], [0.301, 9.908, 15.542], [8.696, 7.458, 21.812], [3.304, 5.153, 19.259], [8.99, 4.914, 19.419], [5.195, 7.458, 21.813], [3.448, 4.794, 22.92], [1.484, 2.162, 19.759], [1.697, 6.089, 23.288], [10.694, 2.434, 17.332], [6.888, 1.28, 18.72], [3.609, 3.217, 15.509], [9.144, 5.389, 14.946], [3.327, 8.465, 19.015], [8.409, 10.197, 19.221], [8.697, 3.651, 23.344], [8.767, 7.518, 19.743], [10.444, 6.041, 21.332], [5.644, 8.744, 15.752], [8.696, 2.208, 21.819], [5.354, 4.876, 19.067], [1.696, 3.648, 23.347], [3.439, 0.792, 21.333], [3.441, 6.494, 17.855], [3.446, 6.043, 21.333], [10.442, 0.792, 21.334], [3.248, 1.386, 19.055], [5.196, 8.898, 23.341], [6.944, 0.792, 21.333], [5.139, 3.628, 16.893], [7.71, 7.908, 17.098], [1.693, 0.84, 23.292], [6.948, 6.042, 21.33], [6.949, 3.321, 21.53], [3.445, 10.046, 22.918], [4.612, 2.165, 13.946], [1.065, 1.679, 14.46], [0.397, 3.402, 13.37], [5.72, 5.349, 16.026], [10.409, 9.931, 19.475], [7.888, 10.255, 15.516], [4.484, 6.952, 15.968], [2.928, 6.331, 12.562], [6.434, 10.033, 17.835], [2.115, 0.462, 12.078], [0.768, 6.85, 15.446], [5.268, 7.834, 19.629], [1.478, 8.63, 12.684], [7.621, 4.158, 14.639], [7.071, 3.231, 17.843], [3.293, 9.425, 13.448], [4.97, 9.9, 12.513], [2.724, 0.966, 17.179], [3.461, 7.447, 14.248], [9.532, 0.734, 14.698]]}, "run_times": ["melt and quench of 2 cells with the learned potential PET-MAD, 64 runs (164 atoms): 2,241 to 4,167 s each on 4 vCPUs (AMD EPYC, Intel Xeon).", "r²SCAN relaxation, 127 runs (164 atoms): 98 to 1,196 s each on 16 vCPUs (AMD EPYC, Intel Xeon).", "HSE06 single point, 4 runs (164 atoms): 420 to 508 s each on 16 vCPUs (AMD EPYC)."]}